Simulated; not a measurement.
{"formula": "BaSnS2", "space_group": "P2_1/c", "property": "relaxed structure and ground state", "method": {"name": "PBE", "program": "dft", "in_general": "The crystal is relaxed with density functional theory in a plane-wave PAW code, using PBE, a GGA functional, with spin. DFT starts from a learned potential's guess (PET-MAD or PET-OMat) where that lies near the starting structure, and from the starting structure too where the guess goes far. A few collinear magnetic orders are tried wherever a moment survives, and the relaxation keeps the starting symmetry unless such an order lowers it. All this is at 0 K, for perfectly ordered crystals, without zero-point energy, spin–orbit coupling, a Hubbard U or long-range dispersion forces."}, "values": {"volume_Å3_per_atom": 30.42, "density_g_per_cm3": 4.37, "formation_energy_eV_per_atom": -1.329, "band_gap_eV": 1.61, "least_direct_gap_eV": 1.69, "magnetic_order": "none"}, "structure": {"cell": {"a": 6.175, "b": 12.501, "c": 6.328, "beta": 94.84}, "sites": [["Ba", "4e", 0.042, 0.1238, 0.259], ["Sn", "4e", 0.4791, 0.633, 0.7181], ["S", "4e", 0.1006, 0.1234, 0.7624], ["S", "4e", 0.4524, 0.6614, 0.1287]], "relaxed_in": "PBE", "starting_structure": "a measured one from the Crystallography Open Database", "before_relaxation": {"space_group": "P2_1/c", "cell": {"a": 6.085, "b": 12.14, "c": 6.236, "beta": 97.06}, "sites": [["Ba", "4e", 0.0567, 0.1204, 0.2589], ["Sn", "4e", 0.4588, 0.6307, 0.6982], ["S", "4e", 0.1249, 0.1239, 0.7668], ["S", "4e", 0.4301, 0.6619, 0.1084]]}}, "measured": ["Measured at an unlisted temperature: a = 6.085 Å, b = 12.140 Å, c = 6.236 Å and β = 97.06° (Iglesias and Steinfink, Acta Crystallographica B 29, 1480, 1973; COD 2106986). The relaxed volume is 6.5% larger. In the measured cell, the relaxed fractional coordinates put every atom within 0.18 Å of its measured place."], "notes_on_the_results": {"notes": ["Relaxed BaSnS₂: space group P2_1/c, 16 atoms in the primitive cell, 30.42 Å³ per atom, 4.37 g/cm³", "Neighbours: Ba has 6 S at 3.18 to 3.23 Å. Sn has 3 S (1 at 2.59, 1 at 2.63 and 1 at 2.64 Å) [SnS₃ trigonal pyramid]. S1 has 1 Sn at 2.59 Å and 4 Ba (2 at 3.18, 1 at 3.19 and 1 at 3.21 Å). S2 has 2 Sn at 2.63 and 2.64 Å (110° apart) and 2 Ba at 3.18 and 3.23 Å.", "Formation energy: −1.329 eV per atom, from bcc Ba (space group Im-3m), grey Sn (space group Fd-3m) and orthorhombic S₈ (space group Fddd).", "Magnetism: no moments survive from a start with parallel spins.", "Band gap (PBE): 1.61 eV, indirect, from a point near k = (0.47, 0, −0.36) to the zone-boundary point k = (0.5, 0, 0). The least direct gap is 1.69 eV, at a point near k = (0.47, 0, −0.36). Here k is in the reciprocal axes of the conventional cell."]}, "run_times": {"this_calculation": ["PBE single point, 2 runs (16 atoms): 11 s (18 k-points, spin-polarised) and 16 s (84 k-points) on 4 vCPUs (AMD EPYC).", "PBE relaxation (16 atoms, 18 k-points, 6 steps): 13 s on 4 vCPUs (AMD EPYC).", "PBE single point with band energies (16 atoms, 18 k-points, bands at 64 k-points): 11 s on 16 vCPUs (Intel Xeon).", "PBE single point with band energies, 3 runs (16 atoms, 18 k-points): from 9 s (bands at 10 k-points) to 11 s (bands at 22 k-points) on 4 vCPUs (AMD EPYC), summing to 31 s.", "Together these used 7.7 vCPU-minutes."]}}